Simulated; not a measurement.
{"formula": "Ba2AlSbO6", "space_group": "Fm-3m", "property": "Seebeck coefficient against doping and temperature", "of": {"carriers": "holes"}, "method": {"name": "Boltzmann equation at a constant relaxation time, on HSE06's bands with spin–orbit coupling, as our own script fitted them to its levels and r²SCAN's", "program": "The DFT code and BoltzTraP2 26.3.1", "known_error": "In our only tests with gaps over 1 eV in r²SCAN, on three oxides and TiCoSb, whose gaps reach 2.2 eV, it fell short of all 14 measured coefficients, typically by a third."}, "notes": ["BoltzTraP2 interpolated the bands from 72 k-points that symmetry leaves distinct, and misses further points near the edges by about 1 meV.", "Each mass is that of one parabolic band with as many holes and the same conductivity or Seebeck coefficient.", "While one sign of carrier conducts, the coefficient depends on how the relaxation time changes with energy, and not on its length. The second set of values has scattering in proportion to the density of states, which in doped crystals missed measurements by more, nearly always falling short, and sometimes had the wrong sign.", "Doping only moves the Fermi level in the static crystal's bands, which is crude at 10²¹ per cm³. Phonon drag and polarons are left out, and whether the crystal can be so doped or so heated isn't calculated.", "The remaining notes are on the crystal's structure and ground state.", "The gap in r²SCAN is typically 20 to 30% too narrow, by our tests."], "caution": "Some of these results are doubtful; see the notes after them.", "values": {"net_doping_per_cm3": [1e+18, 1e+19, 1e+20, 1e+21], "seebeck_coefficient_microvolt_per_K": {"300 K": [723, 525, 329, 146], "600 K": [800, 602, 404, 210], "900 K": [847, 648, 450, 255]}, "seebeck_coefficient_with_scattering_by_density_of_states_microvolt_per_K": {"300 K": [651, 454, 264, 115], "600 K": [754, 556, 359, 171], "900 K": [803, 605, 407, 213]}, "conductivity_over_relaxation_time_1e18_per_ohm_m_s": {"300 K": [0.016, 0.16, 1.6, 16], "600 K": [0.014, 0.14, 1.4, 14], "900 K": [0.012, 0.12, 1.2, 12]}, "fermi_level_below_the_valence_band_top_eV": {"300 K": [-0.14, -0.09, -0.02, 0.06], "600 K": [-0.35, -0.24, -0.11, 0.02], "900 K": [-0.59, -0.41, -0.23, -0.04]}, "conductivity_mass_in_electron_masses": {"300 K": [1.7, 1.7, 1.7, 1.8], "600 K": [2.0, 2.0, 2.0, 2.1], "900 K": [2.3, 2.3, 2.3, 2.4]}, "seebeck_mass_in_electron_masses": {"300 K": [5.9, 5.9, 6.0, 5.8], "600 K": [5.4, 5.4, 5.4, 5.2], "900 K": [5.1, 5.1, 5.1, 5.1]}, "highest_power_factor_over_relaxation_time_1e10_W_per_m_K2_s": {"300 K": 33, "600 K": 60, "900 K": 76}, "doping_at_that_power_factor_per_cm3": {"300 K": 9e+20, "600 K": 1e+21, "900 K": 1e+21}, "seebeck_coefficient_at_that_power_factor_microvolt_per_K": {"300 K": 157, "600 K": 210, "900 K": 255}, "gap_of_these_bands_eV": 3.26}, "structure": {"cell": {"a": 7.971}, "sites": [["Ba", "8c", 0.25, 0.25, 0.25], ["Al", "4a", 0, 0, 0], ["Sb", "4b", 0.5, 0.5, 0.5], ["O", "24e", 0.2477, 0, 0]], "relaxed_in": "r²SCAN", "starting_structure": "a calculated one from the Alexandria database"}, "ground_state": {"method": "r²SCAN", "program": "dft", "energy_above_hull_meV_per_atom": 14, "magnetic_order": "none"}, "notes_on_the_results": {"notes": ["The bands are r²SCAN's, corrected by a fit to HSE06's own levels at 38 k-points. Near the edges the fit misses a point that is left out of it by about 2 meV, on average.", "The bands have a gap of 3.26 eV, against a gap of 2.30 eV in r²SCAN with spin–orbit coupling.", "Within 0.3 eV of their top, the valence bands have maxima at Γ (one valley, shared by 2 bands), at Γ (one valley, 0.02 eV lower) and at Γ (one valley, shared by 2 bands, 0.23 eV lower).", "The highest power factor is sought among the dopings of 10¹⁷ to 10²¹ per cm³ that give the coefficient the carriers' own sign, and leave the Fermi level within 0.5 eV of the gap. At 600 and 900 K it is still rising at one of those limits.", "The remaining notes are on the crystal's structure and ground state.", "Another structure of this formula, one from our own calculations in space group R-3m, lies 9 meV per atom below the crystal."]}, "run_times": {"this_property": ["r²SCAN+SOC single point with band energies, 4 runs (10 atoms, 4×4×4 k-mesh): from 12 s (bands at 10 k-points) to 23 s (bands at 20 k-points) on 4 vCPUs (Intel Xeon), summing to 69 s.", "r²SCAN+SOC single point with band energies (10 atoms, 4×4×4 k-mesh, bands at 64 k-points): 17 s on 16 vCPUs (Intel Xeon).", "Gaussian-process model of a hybrid's correction to the bands, 3 runs: 1 to 2 s each on 4 vCPUs (AMD EPYC), summing to 4 s.", "HSE06+SOC single point with band energies, 2 runs (10 atoms, 4×4×4 k-mesh, light settings): 52 s (bands at 18 k-points) and 61 s (bands at 12 k-points) on 16 vCPUs (Intel Xeon).", "BoltzTraP2, band interpolation and Boltzmann transport (10 atoms, 7 bands, 72 irreducible k-points): 5 s on 4 vCPUs (AMD EPYC).", "BoltzTraP2, band interpolation and search for valleys (10 atoms, 7 bands, 72 irreducible k-points): 3 s on 4 vCPUs (AMD EPYC).", "Together these used 40 vCPU-minutes."]}}